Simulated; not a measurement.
{"formula": "LiHgPO4", "space_group": "P-42_1m", "property": "Seebeck coefficient against doping and temperature", "of": {"carriers": "electrons"}, "method": {"name": "Boltzmann equation at a constant relaxation time, on r²SCAN's bands with spin–orbit coupling", "program": "The DFT code and BoltzTraP2 26.3.1", "known_error": "In our only tests with gaps over 1 eV in r²SCAN, on three oxides and TiCoSb, whose gaps reach 2.2 eV, it fell short of all 14 measured coefficients, typically by a third. Our checks add no k-points between the lines that a note describes, so a value can occasionally be off by several times what they show, above all where many bands cross near an edge, as in a supercell."}, "notes": ["Each mass is that of one parabolic band with as many electrons and the same conductivity or Seebeck coefficient.", "The values without an axis are for grains of all orientations side by side.", "While one sign of carrier conducts, the coefficient depends on how the relaxation time changes with energy, and not on its length. The second set of values has scattering in proportion to the density of states, which in doped crystals missed measurements by more, nearly always falling short, and sometimes had the wrong sign.", "The highest power factor is sought among the dopings of 10¹⁷ to 10²¹ per cm³ that give the coefficient the carriers' own sign, and leave the Fermi level within 0.5 eV of the gap.", "Doping only moves the Fermi level in the static crystal's bands, which is crude at 10²¹ per cm³. Phonon drag and polarons are left out, and whether the crystal can be so doped or so heated isn't calculated.", "The remaining notes are on the crystal's structure and ground state.", "The gap in r²SCAN is typically 20 to 30% too narrow, by our tests."], "caution": "Some of these results are doubtful; see the notes after them.", "values": {"net_doping_per_cm3": [1e+18, 1e+19, 1e+20, 1e+21], "seebeck_coefficient_microvolt_per_K": {"300 K": [-389, -200, -62, null], "600 K": [-480, -285, -116, null], "900 K": [-535, -338, -157, null]}, "seebeck_coefficient_with_scattering_by_density_of_states_microvolt_per_K": {"300 K": [-343, -158, -36, null], "600 K": [-430, -236, -74, null], "900 K": [-480, -284, -107, null]}, "seebeck_coefficient_by_axis_microvolt_per_K": {"a": {"300 K": [-390, -200, -63, null], "600 K": [-481, -286, -117, null], "900 K": [-537, -341, -160, null]}, "c": {"300 K": [-388, -199, -60, null], "600 K": [-476, -281, -108, null], "900 K": [-523, -326, -140, null]}}, "conductivity_over_relaxation_time_1e18_per_ohm_m_s": {"300 K": [0.066, 0.65, 6.0, null], "600 K": [0.063, 0.62, 5.9, null], "900 K": [0.06, 0.59, 5.6, null]}, "conductivity_over_relaxation_time_by_axis_1e18_per_ohm_m_s": {"a": {"300 K": [0.08, 0.79, 7.4, null], "600 K": [0.077, 0.76, 7.3, null], "900 K": [0.074, 0.73, 7.0, null]}, "c": {"300 K": [0.037, 0.36, 3.3, null], "600 K": [0.034, 0.34, 3.1, null], "900 K": [0.031, 0.31, 2.8, null]}}, "fermi_level_above_the_conduction_band_bottom_eV": {"300 K": [-0.05, 0.02, 0.17, null], "600 K": [-0.16, -0.03, 0.15, null], "900 K": [-0.29, -0.1, 0.12, null]}, "conductivity_mass_in_electron_masses": {"300 K": [0.43, 0.43, 0.47, null], "600 K": [0.45, 0.45, 0.48, null], "900 K": [0.47, 0.48, 0.5, null]}, "seebeck_mass_in_electron_masses": {"300 K": [0.44, 0.45, 0.46, null], "600 K": [0.45, 0.45, 0.46, null], "900 K": [0.46, 0.46, 0.47, null]}, "highest_power_factor_over_relaxation_time_1e10_W_per_m_K2_s": {"300 K": 2.9, "600 K": 8.0, "900 K": 14}, "doping_at_that_power_factor_per_cm3": {"300 K": 3e+19, "600 K": 7e+19, "900 K": 1e+20}, "seebeck_coefficient_at_that_power_factor_microvolt_per_K": {"300 K": -134, "600 K": -135, "900 K": -139}, "gap_of_these_bands_eV": 2.45}, "structure": {"cell": {"a": 4.606, "c": 8.086}, "sites": [["Li", "2a", 0, 0, 0], ["Hg", "2c", 0, 0.5, 0.3363], ["P", "2c", 0, 0.5, 0.7621], ["O", "4e", 0.1836, 0.6836, 0.6396], ["O", "4e", 0.3072, 0.8072, 0.1287]], "relaxed_in": "r²SCAN", "starting_structure": "a measured one from the Crystallography Open Database"}, "ground_state": {"method": "r²SCAN", "program": "dft", "energy_above_hull_meV_per_atom": 0, "magnetic_order": "none"}, "notes_on_the_results": {"notes": ["The bands have a gap of 2.45 eV, against a gap of 2.50 eV without spin–orbit coupling.", "Within 0.3 eV of their bottom, the conduction bands have minima at Γ (one valley).", "The sums count the calculated bands' states within 1.2 eV of the band edges, with BoltzTraP2's limit on the Fermi function's argument (fd._FD_XMAX) set to 60. For the second set, our script finds the mean squared velocity at each energy in bins of 0.005 meV, on up to eight randomly shifted k-meshes.", "BoltzTraP2 interpolated the bands from 367 k-points that symmetry leaves distinct, and misses further points near the edges by about 2 meV. The crystal's lattice planes lie up to 8.1 Å apart, so each k-point near a band edge was put on a line of 12 across the zone, at right angles to those planes. As a check, the sums were repeated with lines of half as many, and with a Fourier series that is smoother from one line to the next, each time with other random shifts. That changes the given tables of Seebeck coefficients and conductivities by 1% or less, with a coefficient's size taken as at least 86 μV/K and at most 500.", "A null Seebeck coefficient at one doping is where the Fermi level would lie over 0.5 eV beyond the gap, which wasn't calculated."]}, "run_times": {"this_property": ["r²SCAN+SOC single point with band energies, 3 runs (14 atoms, 75 k-points): from 14 s (bands at 32 k-points) to 26 s (bands at 83 k-points) on 16 vCPUs (AMD EPYC), summing to 66 s.", "r²SCAN+SOC single point with band energies (14 atoms, 75 k-points, bands at 197 k-points): 1.8 min on 16 vCPUs (Intel Xeon).", "BoltzTraP2, band interpolation and Boltzmann transport, 3 runs (14 atoms, 16 bands): from 20 s (266 irreducible k-points) to 26 s (367 irreducible k-points) on 4 vCPUs (AMD EPYC), summing to 67 s.", "BoltzTraP2, band interpolation and search for valleys (14 atoms, 16 bands, 176 irreducible k-points): 3 s on 4 vCPUs (AMD EPYC).", "Together these used 51 vCPU-minutes."]}}